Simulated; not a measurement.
{"formula": "Zr6BiSb", "space_group": "Pm-3", "property": "Mössbauer parameters", "of": {"nucleus": "121Sb"}, "method": {"name": "r²SCAN", "program": "dft", "known_error": "In our tests its isomer shifts missed 16 measured ones by 0.5 mm/s on average, and its quadrupole couplings missed 83 measured ones of various elements, three of them Sb's, by 10% in the median."}, "notes": ["The parameters are for atoms at rest. Velocities are for the γ ray of 37.13 keV.", "The isomer shift is against InSb, from the density at the nucleus by a straight line that is fitted to the measured shifts of 16 sites. In our tests that line put InSb itself at +0.47 mm/s, and not at zero. How well it ranks similar crystals hasn't been tested.", "The values leave out spin–orbit coupling."], "structure": {"cell": {"a": 5.649}, "sites": [["Zr", "6f", 0.2523, 0, 0.5], ["Bi", "1a", 0, 0, 0], ["Sb", "1b", 0.5, 0.5, 0.5]], "relaxed_in": "r²SCAN", "starting_structure": "a calculated one from the Alexandria database"}, "values": {"sites": {"Sb": {"isomer_shift_mm_per_s": 2.55, "quadrupole_coupling_mm_per_s": 0}}}, "ground_state": {"method": "r²SCAN", "program": "dft", "energy_above_hull_meV_per_atom": 81, "magnetic_order": "none"}, "notes_on_the_results": {"notes": ["By Löwdin's projections, Sb's valence shell holds 1.47 s and 3.70 p electrons. These counts move charge from anions to cations, so they compare only between sites with like neighbours, and to about 0.03 electron. In a few test crystals an s electron was worth about −19 mm/s of shift, and a p electron +1."]}, "run_times": {"this_property": ["r²SCAN single point with electric field gradients (8 atoms, 2,662 k-points): 11 s on 16 vCPUs (AMD EPYC).", "r²SCAN single point with electric field gradients (8 atoms, 1,024 k-points): 15 s on 4 vCPUs (AMD EPYC).", "r²SCAN single point (8 atoms, 500 k-points): 12 s on 4 vCPUs (AMD EPYC).", "Together these used 4.7 vCPU-minutes."]}}